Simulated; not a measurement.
{"formula": "KAmS2", "space_group": "R-3m", "property": "optical response and colour of a metal", "method": {"name": "r²SCAN+rVV10", "program": "dft", "known_error": "In our tests on 21 metals, its reflectance near 633 nm missed the measured one by 4 percentage points in the median, but by 19 to 28 in copper, TiN and AuAl₂, and in an earlier test by 38 in VN."}, "notes": ["The spectrum is that of independent particles, without local fields or spin–orbit coupling. The free electrons' damping isn't calculated, but taken as 0.1 eV. The transitions between bands are smeared by 0.1 eV, and their lifetimes, which would smooth peaks and dips, are left out.", "A reflectance is a flat surface's at normal incidence, and the colour is that of its mirror reflection in daylight. They and ε are means over polarisations. The film is free-standing and has that mean ε, and the sunlight is AM1.5G. The sphere is far smaller than the wavelength, and a value for a range is a mean over photon energy.", "These are the figures of the magnetic order that is given, and can change much with that order. The plasma energy and colour can be far off if the moments are false. Correlation, which makes the electrons of a narrow f band heavier, is left out, so the real plasma energies are probably lower. r²SCAN+rVV10 misplaces the f levels of Am, so the transitions from or to them are unreliable.", "The lowest plasmon is taken as the first energy at which ε₁ rises through zero with an ε₂ under 2, or under 5 if that zero is sharp. The strongest peak of energy loss can lie far higher.", "The remaining notes are on the crystal's structure and ground state.", "Nearly all the compounds of Am from which the hull is built are copies of like elements' compounds, so a missing competing phase is likelier than usual.", "A partly filled 5f shell has several states in r²SCAN, and a calculation can end in one that is up to 0.1 eV per atom above the lowest, with another gap and another ranking of the magnetic orders. In our tests against measurement, r²SCAN bound trivalent americium too weakly, by about 0.8 eV for each Am atom, and tetravalent by 0.4. So it can make americium divalent where it really isn't.", "The ground state's moments on americium are the spins alone, without the orbital moments that spin–orbit coupling brings. In trivalent americium, the usual kind, the orbital moment cancels the spin, so americium may really have no moment.", "r²SCAN puts the filled 5f levels of americium too high and the empty ones too low, which can close a gap, and then makes its magnetic order unreliable.", "r²SCAN+rVV10 can give a metal moments that are too large, or that the real one lacks, and can choose the wrong order."], "caution": "The crystal's structure or ground state is in some doubt; see the notes after the results.", "values": {"unscreened_plasma_energy_of_free_electrons_eV": 1.44, "least_unscreened_plasma_energy_over_polarisations_eV": 0.38, "polarisation_of_plasmon_and_onset": "across c", "lowest_plasmon_eV": 0.96, "interband_onset_eV": null, "width_of_clear_window_above_plasmon_eV": 0.0, "reflectance_percent": {"450 nm": 18, "550 nm": 23, "633 nm": 20, "650 nm": 20}, "permittivity_at_633_nm": {"ε1": 6.8, "ε2": 1.2}, "interband_ε2": {"0.5 eV": 2.3, "0.75 eV": 4.2, "1 eV": 0.83, "1.25 eV": 0.65, "1.5 eV": 0.15, "2 eV": 1.4, "3 eV": 2.3, "5 eV": 4.3}, "colour_CIELAB": {"L*": 54, "a*": -5, "b*": 5, "C*": 7}, "sunlight_absorbed_by_an_opaque_piece_percent": 82, "daylight_through_a_10_nm_film_percent": 70, "width_of_hyperbolic_range_eV": 0.15, "absorption_of_a_small_sphere_in_water_um2_per_um3": {"400 to 700 nm": 8.3, "700 to 1350 nm": 2.2}, "mean_interband_ε2_from_800_to_2500_nm": 1.8}, "structure": {"cell": {"a": 4.146, "c": 21.493}, "sites": [["K", "3a", 0, 0, 0], ["Am", "3b", 0, 0, 0.5], ["S", "6c", 0, 0, 0.2347]], "relaxed_in": "r²SCAN+rVV10", "starting_structure": "a guess, made by putting other elements into another crystal's structure, with its cell estimated from like compounds, by learned potentials and a fit to DFT's volumes"}, "ground_state": {"method": "r²SCAN+rVV10", "program": "dft", "energy_above_hull_meV_per_atom": 0, "magnetic_order": "ferromagnetic", "kind_of_order_is_decided_in_this_method": false}, "notes_on_the_results": {"notes": ["The free electrons' plasma energy is 1.44 eV (1.7 across c and 0.4 along c). The plasmon is given for light polarised across c, where the crystal conducts best. That polarisation's ε₁ first rises through zero at 0.55 eV, but with an ε₂ of 7.0 that is too damped to count as a plasmon. The lowest zero that is sharp, or has little loss, is the plasmon at 0.96 eV. By axis, the lowest plasmons are: 0.96 eV (a zero at 0.55 eV is too damped) across c and none under 8 eV (a zero at 0.13 eV is too damped) along c.", "Up to 8 eV, the mean ε₂ of the transitions between bands has local peaks of 4.7 at 0.7 eV, 4.0 at 2.5 eV and 5.2 at 5.5 eV. For light polarised across c, the ε₂ of the transitions between bands is already over 1 at 0.3 eV, the lowest energy that is looked at, so no onset is given. But it falls under 1 higher up. Counting only energies below 5 eV, it stays there longest from 1.04 eV, and that stretch ends at 1.85 eV. It is over 1 at the plasmon, so no clear window, in which it would stay under 1, opens there.", "At 633 nm, depending on the polarisation, it reflects 23% across c and 16% along c, a contrast of 6 points by the unrounded values.", "Between 0.5 and 5 eV, a small sphere of it in water absorbs with its most prominent peak at 0.88 eV, where its cross-section for each volume is 13 μm² per μm³ and ε is −1.3 + 3.4i for the polarisation that absorbs most. By 5 eV that cross-section has risen further, to 28. The sphere's plasmon needs ε₁ near −3.5 and a small ε₂.", "From 0.3 eV, the lowest energy that is looked at, to 0.45 eV the crystal is hyperbolic: ε₁ is negative for one polarisation and positive for another, and in both larger in size than ε₂. The loss matters least at 0.36 eV, where ε is −17 + 7.8i across c and 4.3 + 0.33i along c. Its upper end is set by the negative ε₁, and just beyond it ε is −4.4 + 5.0i across c.", "The remaining notes are on the crystal's structure and ground state.", "The magnetic order is undecided, since the lowest states are too close to rank with confidence."]}, "run_times": {"this_property": ["r²SCAN+rVV10 single point with independent-particle optics (4 atoms, 2,048 k-points, 42 empty bands, k·p interpolation between the k-points, spin-polarised): 3.4 min on 16 vCPUs (AMD EPYC)."]}}